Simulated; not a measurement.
{"formula": "La12Co6Zn", "space_group": "Im-3", "property": "plasma frequency and Fermi velocity", "method": {"name": "r²SCAN", "program": "The DFT code and BoltzTraP2 26.3.1", "known_error": "In our tests on 28 metals, its plasma frequencies missed the measured ones by 13% in the median and were mostly too high, most of all in the magnets Fe and FeSn, at 1.7 and 2.6 times the measured."}, "notes": ["BoltzTraP2 interpolated the bands from 3729 irreducible k-points. The sums over the Fermi surface are at 300 K, without spin–orbit coupling, averaged over magnetic domains. The plasma frequency is Drude's, unscreened. All electrons are taken to have one mean free path λ, which isn't calculated. Correlations that make electrons heavier are left out.", "These are the figures of the magnetic order that is given, and can change much with that order.", "The remaining notes are on the crystal's structure and ground state.", "r²SCAN puts the magnetic metals Cr, Fe and Co too low in energy beside many of their compounds, so one that has been made can seem unstable, most of all where that element is among its competing phases.", "r²SCAN can give a metal moments that are too large, or that the real one lacks, and can choose the wrong order."], "caution": "The crystal's structure or ground state is in some doubt; see the notes after the results.", "values": {"plasma_frequency_eV": 1.94, "rms_fermi_velocity_1e5_m_per_s": 2.14, "resistivity_times_mean_free_path_1e-16_ohm_m2": 31.4, "spin_polarisation_of_current_percent": 1}, "structure": {"cell": {"a": 10.138}, "sites": [["La", "24g", 0, 0.192, 0.3089], ["Co", "12e", 0.1119, 0, 0.5], ["Zn", "2a", 0, 0, 0]], "relaxed_in": "r²SCAN", "starting_structure": "a calculated one from the Alexandria database"}, "ground_state": {"method": "r²SCAN", "program": "dft", "energy_above_hull_meV_per_atom": 72, "magnetic_order": "ferrimagnetic"}, "notes_on_the_results": {"notes": ["The mean plasma frequency is 1.38 eV for the majority spin and 1.36 eV for the minority spin, which add in squares. In these sums the two spins have 0.40 and 0.45 states per eV and atom, with root-mean-square velocities of 2.23 and 2.07 × 10⁵ m/s. With one relaxation time, the current's spin polarisation is 1%, in favour of the majority spin.", "The remaining notes are on the crystal's structure and ground state.", "A non-collinear magnetic order, of which none was calculated, is likely to be lower."]}, "run_times": {"this_property": ["r²SCAN single point with band energies, 24 runs (19 atoms, 6×6×6 k-mesh, spin-polarised): from 70 s (bands at 46 k-points) to 3.8 min (bands at 311 k-points) on 16 vCPUs (AMD EPYC), summing to 66 min.", "BoltzTraP2, band interpolation and Boltzmann transport, 5 runs (19 atoms, 25 bands): from 4 s (46 irreducible k-points) to 22 s (1,245 irreducible k-points) on 4 vCPUs (AMD EPYC), summing to 44 s.", "BoltzTraP2, band interpolation and Boltzmann transport (19 atoms, 25 bands, 3,729 irreducible k-points): 74 s on 32 vCPUs (AMD EPYC).", "Together these used 18 vCPU-hours."]}}